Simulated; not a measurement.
{"formula": "Li6CaCeO6", "space_group": "P-31c", "property": "refractive index and optical absorption", "method": {"name": "r²SCAN by independent particles, moved to HSE06's gap, without excitons, local fields, phonons or spin–orbit coupling", "program": "dft", "known_error": "In our tests on 54 crystals with direct gaps over 1.2 eV, it missed the refractive index measured below the gap by 3% on average, while Abbe numbers were about a quarter too high, and absorption near the edge was often only half the measured."}, "notes": ["r²SCAN misplaces the f levels of Ce, so the transitions from or to them are unreliable.", "The onsets share the error of HSE06's gap. In our three tests on gaps that end in an empty f level, HSE06 without spin–orbit coupling lay 0 to 1.1 eV above the measured optical gap.", "The remaining notes are on the crystal's structure and ground state.", "The gap in r²SCAN is typically 20 to 30% too narrow, by our tests."], "caution": "Some of these results are doubtful; see the notes after them.", "structure": {"cell": {"a": 5.798, "c": 10.649}, "sites": [["Li", "12i", 0.0594, 0.3684, 0.5638], ["Ca", "2a", 0, 0, 0.25], ["Ce", "2c", "1/3", "2/3", 0.25], ["O", "12i", 0.042, 0.3459, 0.3818]], "relaxed_in": "r²SCAN", "starting_structure": "a calculated one from the Materials Project"}, "values": {"refractive_index_at_long_wavelengths": 1.78, "electronic_permittivity": 3.18, "refractive_index_at_589_nm": 1.82, "refractive_index_at_589_nm_by_polarisation": {"across c": 1.8, "along c": 1.84}, "birefringence_at_long_wavelengths": 0.032, "birefringence_at_589_nm": 0.036, "abbe_number": 33, "onset_of_direct_absorption_at_1_per_μm_eV": 4.71, "onset_above_band_gap_eV": 0.19, "onset_of_direct_absorption_at_10_per_μm_eV": 5.03, "direct_absorption_at_589_nm_per_μm": 0, "efficiency_of_an_ideal_solar_cell_0.5_μm_thick_by_direct_absorption_percent": 0.0}, "ground_state": {"method": "r²SCAN", "program": "dft", "energy_above_hull_meV_per_atom": 44, "magnetic_order": "none"}, "notes_on_the_results": {"notes": ["Every transition is moved up by 1.72 eV, which makes the least direct gap 4.52 eV, as in HSE06. That is also its band gap.", "The transition across r²SCAN's least direct gap, at M, is forbidden or nearly so: its Kane energy 2|p|²/m is under 0.01 eV. No transition at that point up to 3.0 eV higher has a mean Kane energy of 1 eV.", "Some polarisation reaches 1 per μm at 4.59 eV, and at 4.79 eV all of them do, a spread of 0.20 eV. By axis, it is first reached at 4.79 eV across c and 4.59 eV along c.", "Up to 12 eV, the mean ε₂, smoothed by 0.1 eV, has peaks of 2.9 at 5.8 eV, 1.9 at 6.9 eV and 3.8 at 9.1 eV.", "Spin–orbit coupling, which is left out, narrows the band gap by 0.07 eV, and may move the onsets by as much."]}, "run_times": {"this_property": ["HSE06 single point with band energies (28 atoms, 48 k-points, bands at 3 k-points): 1.8 min on 16 vCPUs (Intel Xeon).", "r²SCAN single point with independent-particle optics (28 atoms, 75 k-points, 183 bands, k·p interpolation between the k-points): 67 s on 4 vCPUs (Intel Xeon).", "r²SCAN single point with independent-particle optics (28 atoms, 75 k-points, 1 k-point for the optics, 75 empty bands): 31 s on 4 vCPUs (Intel Xeon).", "Together these used 35 vCPU-minutes."]}}